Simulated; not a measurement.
{"formula": "Ti2MnAl3", "space_group": "P6_3/mmc", "property": "orbital make-up of the electronic states", "method": {"name": "r²SCAN, with Löwdin's projections of the states", "program": "our DFT code", "known_error": "In our tests on 61 crystals, our DFT code and VASP agreed within 0.05 eV on a centre and 1 point on a share nine times in ten, but another choice of orbitals often changes a share by 10 to 60% of itself, and typically moves a centre by 0.1 eV, or by 0.3 for an early metal's d and 0.7 for a metal's p."}, "notes": ["Our DFT code projects the states on free atoms' orbitals, made orthogonal by Löwdin's method, and our own script averages over energy, so counts and shares are approximate.", "A shell's centre is the mean energy of the middle 80% of its filled states, over all its element's atoms, and its marks are the means around their 10% and 90% points. Its count includes its share of the bonds, so a formally empty shell has one too.", "Energies are from the Fermi level, and states are counted down to −12 eV, or −17 for Ti 3d and Al 3p. A shell may have gaps between its marks, so its centre is a mean and needn't be a level. Weight in a distant band can pull a mark far out, and the centre too.", "Densities of states are of both spins, and are converged to about 5%, except beside narrow peaks and in dips. Those at the Fermi level are averaged over about 0.1 eV, so beside a steep edge they take in its tail.", "The rest of the states lies in shells that aren't named, such as most elements' outer s, or in no orbital, as between the atoms. Most metals' empty p shells aren't projected on, so their neighbours' counts and shares take in part of that weight.", "The remaining notes are on the crystal's structure and ground state.", "r²SCAN can give a metal moments that are too large, or that the real one lacks, and can choose the wrong order."], "caution": "The crystal's structure or ground state is in some doubt; see the notes after the results.", "values": {"filled_shells": {"Ti 3d": {"electrons_per_atom": 2.9, "centre_eV": -1.21, "lower_mark_eV": -3.6, "upper_mark_eV": -0.2}, "Mn 3d": {"electrons_per_atom": 5.7, "centre_eV": -2.51, "lower_mark_eV": -3.9, "upper_mark_eV": -0.7}, "Al 3p": {"electrons_per_atom": 2.6, "centre_eV": -3.33, "lower_mark_eV": -7.2, "upper_mark_eV": -0.9}}, "states_at_the_fermi_level_per_eV_per_atom": 0.42, "mean_states_per_eV_per_atom_in_ranges_from_the_fermi_level": {"−1.5 to 0 eV": 0.82, "−0.3 to 0 eV": 0.82, "0 to 0.3 eV": 0.49, "0 to 1.5 eV": 0.75}, "shares_at_the_fermi_level_percent": {"Ti 3d": 64, "Mn 3d": 17, "Al 3p": 11, "the rest": 8}, "states_at_the_fermi_level_per_eV_per_atom_of_its_element": {"Ti 3d": 0.8, "Mn 3d": 0.42, "Al 3p": 0.093}}, "structure": {"cell": {"a": 5.125, "c": 8.225}, "sites": [["Ti", "4f", "1/3", "2/3", 0.0576], ["Mn", "2a", 0, 0, 0], ["Al", "6h", 0.8311, 0.6622, 0.25]], "relaxed_in": "r²SCAN", "starting_structure": "a calculated one from the Alexandria database"}, "ground_state": {"method": "r²SCAN", "program": "our DFT code", "energy_above_hull_meV_per_atom": 29, "magnetic_order": "antiferromagnetic"}, "notes_on_the_results": {"notes": ["Within 1.5 eV of the Fermi level the density of states, per eV and atom and averaged over about 0.1 eV, is highest (1.17) at −0.30 eV. It stays above half of that from −1.88 to −0.08 eV, which reaches beyond those 1.5 eV. Within 1.5 eV of the Fermi level it is lowest (0.40) at +0.05 eV.", "The remaining notes are on the crystal's structure and ground state.", "In its magnetic order, a distortion shifts atoms by up to 0.05 Å, which is averaged out in the structure that is given."]}, "run_times": {"this_property": ["Our DFT code, r²SCAN single point with density of states (24 atoms, 140 k-points, 832-point k-mesh for the density of states, spin-polarised): 80 s on 16 vCPUs (AMD EPYC)."]}}